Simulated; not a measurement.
{"formula": "RhAsS4", "space_group": "C2/m", "property": "band gap", "method": {"name": "HSE06, without phonons or spin–orbit coupling, but for the values that name the coupling", "program": "dft"}, "notes": ["HSE06's band edges were sought on its k-mesh, at points where the ground state's bands lie at or near their edges, and where its own levels pointed to a narrower gap. So a place that symmetry doesn't fix is usually taken from those bands, and is only rough.", "Coordinates of k are in the reciprocal axes of the conventional cell."], "structure": {"cell": {"a": 11.472, "b": 3.446, "c": 5.951, "beta": 101.15}, "sites": [["Rh", "2a", 0, 0, 0], ["As", "2d", 0, 0.5, 0.5], ["S", "4i", 0.1193, 0, 0.3686], ["S", "4i", 0.3878, 0, 0.1262]], "relaxed_in": "r²SCAN+rVV10", "starting_structure": "a calculated one from the Alexandria database"}, "values": {"band_gap_eV": 1.42, "gap_type": "indirect", "valence_top_at": "near k = (0, 0.14, 0)", "conduction_bottom_at": "zone-boundary point k = (1, 0, −0.5)", "least_direct_gap_eV": 1.67, "least_direct_gap_at": "Γ", "band_gap_with_spin_orbit_eV": 1.42}, "ground_state": {"method": "r²SCAN+rVV10", "program": "dft", "energy_above_hull_meV_per_atom": 28, "band_gap_eV": 0.9, "magnetic_order": "none"}, "notes_on_the_results": {"notes": ["Spin–orbit coupling doesn't change the gap in r²SCAN on this structure, and so is taken not to change HSE06's."], "on_the_method": {"known_error": "In our tests on 13 compounds of Ru, Rh or Os without moments, to which it gave under 2.3 eV, HSE06's gap was always wider than the measured one, by 0.35 eV on average."}}, "run_times": {"this_property": ["HSE06 single point with band energies (6 atoms, 128 k-points, bands at 5 k-points): 24 s on 16 vCPUs (AMD EPYC).", "r²SCAN single point, 2 runs (6 atoms): 6 s (80 k-points) and 9 s (384 k-points) on 4 vCPUs (AMD EPYC).", "r²SCAN single point with band energies (6 atoms, 216 k-points, bands at 283 k-points): 11 s on 16 vCPUs (AMD EPYC).", "r²SCAN single point with band energies (6 atoms, 216 k-points, bands at 18 k-points): 10 s on 4 vCPUs (AMD EPYC).", "r²SCAN+SOC single point with band energies (6 atoms, 128 k-points, with a search for the band edges over many further k-points): 10 s on 16 vCPUs (AMD EPYC).", "Together these used 14 vCPU-minutes.", "Of these, the runs added for a study of the band edges with spin–orbit coupling (methods run: r²SCAN, r²SCAN+SOC) used 7.3 vCPU-minutes.", "A calculation may also rest on runs that weren't added for it."]}}